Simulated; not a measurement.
{"formula": "PaVO4", "space_group": "Cmmm", "property": "refractive index and optical absorption", "method": {"name": "r²SCAN by independent particles, moved to HSE06's gap, without excitons, local fields, phonons or spin–orbit coupling", "program": "dft", "known_error": "We have no test on magnets, and in our tests on 54 other crystals with direct gaps over 1.2 eV, it missed the refractive index measured below the gap by 3% on average."}, "notes": ["HSE06 can hold up moments and open a false gap in a compound that is really a metal, as many with one d electron or a mixed valence are.", "The onsets share the error of HSE06's gap. In our tests on seven magnetic oxides of Ti or V, HSE06's gap was 0.9 to 2.2 eV wider than the measured one.", "Coordinates of k are in the reciprocal axes of the conventional cell.", "The remaining notes are on the crystal's structure and ground state.", "Few compounds of Pa have been made, so a missing competing phase is likelier than usual.", "r²SCAN can choose the wrong magnetic order, or give one to a crystal that really has none."], "caution": "Some of these results are doubtful; see the notes after them.", "values": {"refractive_index_at_long_wavelengths": 2.14, "electronic_permittivity": 4.59, "refractive_index_at_589_nm": 2.21, "refractive_index_at_589_nm_by_polarisation": {"along a": 2.2, "along b": 2.22, "along c": 2.2}, "birefringence_at_long_wavelengths": 0.027, "birefringence_at_589_nm": 0.02, "abbe_number": null, "onset_of_direct_absorption_at_1_per_μm_eV": 2.87, "onset_above_band_gap_eV": 0.44, "onset_of_direct_absorption_at_10_per_μm_eV": 3.88, "direct_absorption_at_589_nm_per_μm": 0, "efficiency_of_an_ideal_solar_cell_0.5_μm_thick_by_direct_absorption_percent": 5.6}, "structure": {"cell": {"a": 6.592, "b": 6.694, "c": 3.492}, "sites": [["Pa", "2a", 0, 0, 0], ["V", "2c", 0.5, 0, 0.5], ["O", "4h", 0.2055, 0, 0.5], ["O", "4i", 0, 0.3146, 0]], "relaxed_in": "r²SCAN", "starting_structure": "a calculated one from the Alexandria database"}, "ground_state": {"method": "r²SCAN", "program": "dft", "energy_above_hull_meV_per_atom": 130, "magnetic_order": "ferromagnetic"}, "notes_on_the_results": {"notes": ["Every transition is moved up by 2.13 eV, which makes the least direct gap 2.42 eV, as in HSE06. That is also its band gap.", "The transition across r²SCAN's least direct gap, at the zone-boundary point k = (0, 1, 0.5), is forbidden or nearly so: its Kane energy 2|p|²/m is under 0.01 eV. No transition at that point up to 3.0 eV higher has a mean Kane energy of 1 eV.", "Direct absorption that is under 1 per μm, but can still matter in a thick piece, begins at the least direct gap of 2.42 eV.", "Some polarisation reaches 1 per μm at 2.78 eV, and each has done so by 2.97 eV. But they don't all reach it at once until 3.51 eV. By axis, it is first reached at 2.80 eV along a, 2.97 eV along b and 2.78 eV along c.", "Up to 9 eV, the mean ε₂, smoothed by 0.1 eV, has peaks of 0.94 at 3.9 eV, 5.0 at 6.7 eV and 6.1 at 8.5 eV.", "The mean index rises by 0.0599 from 656 to 486 nm, for an Abbe number of 20.1, which doesn't count, since the crystal absorbs at or near those wavelengths.", "Sunlight (AM1.5G) offers 7.2 mA/cm² above the band gap of 2.42 eV, of which a film 500 nm thick on a mirror, with no reflection at its front, absorbs 2.9. With only the radiative loss of a perfect absorber with that gap, a film's efficiency would be 5.6%. That is as uncertain as the absorption near the edge.", "The shift exceeds the gap that it corrects, so the strength of the absorption near the edge is uncertain. Where that absorption is strong, the index is uncertain too, even at long wavelengths. In a magnet one shift for all transitions is crude, and those within an ion's own shell, which colour many such crystals, are missing. If p, d or f levels of Pa form a band edge, spin–orbit coupling mixes them, which can brighten a weak or forbidden transition, though not one that parity forbids, and can shrink the spread between polarisations. r²SCAN misplaces the f levels of Pa, so the transitions from or to them are unreliable.", "The remaining notes are on the crystal's structure and ground state.", "The crystal lies 130 meV per atom above another structure of this formula, one from our own calculations in space group P2/c.", "Without a U, the gap in r²SCAN of a compound with moments on an open d shell can be several times too narrow."]}, "run_times": {"this_property": ["HSE06 single point with band energies (6 atoms, 90 k-points, bands at 3 k-points, spin-polarised): 55 s on 16 vCPUs (Intel Xeon).", "r²SCAN single point with independent-particle optics, 2 runs (6 atoms, 512 k-points, spin-polarised): 61 s (1 k-point for the optics, 25 empty bands) and 5.2 min (35 empty bands, k·p interpolation between the k-points) on 4 vCPUs (Intel Xeon).", "Together these used 40 vCPU-minutes."]}}